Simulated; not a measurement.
{"formula": "CuAl2Se3S", "space_group": "P1", "property": "magnetic moments under pressure", "method": {"name": "r²SCAN, from cells of slightly less and more volume with the shape and atoms relaxed, at 0 K", "program": "dft", "known_error": "In our tests of r²SCAN on three strongly magnetic metals, the net moment's fall with pressure was within 12% of the measured one in two of them, but three times too small in YFe₂, and in 29 crystals whose d ln m/d ln V was 1 or more, another meta-GGA found no magnetic order in half, and typically differed by a factor of two in the rest."}, "notes": ["The remaining notes are on the crystal's structure and ground state.", "r²SCAN can give a metal moments that are too large, or that the real one lacks, and can choose the wrong order."], "structure": {"cell": {"a": 5.53, "b": 5.585, "c": 6.457, "alpha": 64.5, "beta": 65.75, "gamma": 89.42}, "sites": [["Cu", "1a", 0, 0, 0], ["Al", "1a", 0.5198, 0.491, 0.9896], ["Al", "1a", 0.7601, 0.2415, 0.482], ["Se", "1a", 0.1389, 0.618, 0.2465], ["Se", "1a", 0.3851, 0.378, 0.7296], ["Se", "1a", 0.9004, 0.8618, 0.7318], ["S", "1a", 0.6372, 0.1297, 0.2368]], "relaxed_in": "r²SCAN", "starting_structure": "a calculated one from the Open Quantum Materials Database"}, "values": {"log_moment_slope_with_log_volume": 0.25, "hydrostatic_bulk_modulus_GPa": 39.6}, "ground_state": {"method": "r²SCAN", "program": "dft", "energy_above_hull_meV_per_atom": 70, "magnetic_order": "ferromagnetic"}, "notes_on_the_results": {"notes": ["With 2% less and more volume (steps of 0.02 in ln V), and the shape and atoms relaxed, in the same magnetic order, the pressure changes by +0.81 and −0.78 GPa, which is a bulk modulus of 39.6 GPa. Each 1% of volume changes a by 0.51%, b by 0.40% and c by 0.26%, and the angles too.", "The integral of the spin density's size, which is 0.15 μB per atom, changes by −0.59% when squeezed and by +0.42% when stretched, so d ln m/d ln V is 0.25. The net moment changes by −0.001 and 0.000 μB per formula unit."]}, "run_times": {"this_property": ["r²SCAN relaxation in a fixed cell, 11 runs (7 atoms, 648 k-points, spin-polarised): from 58 s (3 steps) to 2.2 min (4 steps) on 16 vCPUs (AMD EPYC), summing to 18 min."]}}